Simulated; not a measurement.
{"formula": "Rb4Ge(P2S6)2", "space_group": "C2/c", "property": "a calculation that gave no result", "of": "the gap in a hybrid that is tuned to an exact condition in this crystal", "method": {"name": "an optimally tuned hybrid, starting from the crystal as relaxed in r²SCAN+rVV10", "program": "Our DFT code; Quantum ESPRESSO 7.5 and the patched development version 8.0dev_s227 for the tuning; Wannier90 4.0.3", "in_general": "It is a PBE-based variant of Wing et al.'s hybrid (arXiv:2012.03278). Exact exchange has a share 1/ε∞ at long range. At short range it is tuned until removing an electron from a valence Wannier function costs its level's depth. Elements beyond Ni bring spin–orbit coupling. On 16 simple solids' measured cells, ours missed measured gaps by 0.13 eV on average, 0.4 at worst, allowing for omitted zero-point motion. Quantum ESPRESSO gives the energies, Wannier90 the function, pydefect the images' term and our DFT code the bands. Our own scripts find the share and the function's level and spread, and take spin–orbit coupling and off-mesh edges from a simpler hybrid."}, "notes": ["Its times may leave out other runs that it had begun."], "structure": {"cell": {"a": 12.175, "b": 7.989, "c": 23.532, "beta": 100.16}, "sites": [["Rb", "8f", 0.0913, 0.0756, 0.1874], ["Rb", "8f", 0.1873, 0.4783, 0.5479], ["Ge", "4e", 0, 0.5268, 0.25], ["P", "8f", 0.0913, 0.2959, 0.8726], ["P", "8f", 0.1483, 0.4357, 0.3843], ["S", "8f", 0.0442, 0.2997, 0.4204], ["S", "8f", 0.0693, 0.3414, 0.6809], ["S", "8f", 0.0705, 0.2141, 0.9484], ["S", "8f", 0.1425, 0.3686, 0.2936], ["S", "8f", 0.1843, 0.1656, 0.8267], ["S", "8f", 0.1938, 0.0624, 0.5779]], "relaxed_in": "r²SCAN+rVV10", "starting_structure": "a measured one from the Crystallography Open Database"}, "notes_on_the_results": {"notes": ["The electrons did not reach self-consistency in the tuning's supercell."]}, "run_times": {"this_calculation": ["Our DFT code, r²SCAN DFPT permittivity and Born charges with their ground state (42 atoms, 15 k-points, further k-points of its own for the field's response): 6.2 min on 16 vCPUs (Intel Xeon)."]}}